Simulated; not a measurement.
{"formula": "Si2ON2", "space_group": "Cmc2_1", "property": "point defect", "of": {"defect": "interstitial Au"}, "method": {"name": "r²SCAN supercell at one k-point, searched from several starting structures in PBEsol, corrected for its size, and set against HSE06's band edges, with the energies of the states that are stable or nearly so from a larger supercell of 160 atoms", "program": "VASP 6.6.1, with our DFT code for the band edges and the permittivity, our DFT code for the search for higher spins, and pydefect 0.10.1 for the correction", "known_error": "Twenty-nine levels of Ti to Cu, nearly all in tetrahedral semiconductors, were 0.2 eV from measured ones on average, but both in gaps of over 3.5 eV were 0.8 too high; formation energies were 0.5 eV off for Schottky and Frenkel pairs, nearly all in halides, and a like calculation of neutral oxygen vacancies was 0.8 eV off; those tests had no larger supercell and no 4d or 5d guest."}, "notes": ["Charges from +3 to −3 were calculated, in a supercell of 80 atoms whose images lie 10.5 Å apart. There, at one mean-value k-point, away from Γ, VASP relaxed 34 defect structures with PBEsol, and then, with r²SCAN, the best at each charge that the defect held. A relaxation stops, often at its first step in the second functional, once it is predicted to gain under 4 meV more in the first or 8 meV in the second, and that gain is counted. One that runs out of steps may have up to 50 meV left. The size correction (after Kumagai and Oba) uses a static permittivity of 5.3 to 6.4 by axis.", "Where Au has a partly filled d or f shell, its levels are less sure, since r²SCAN misplaces such a shell.", "A charge more negative than −1 would be unusual for this defect, and isn't counted. Its last electrons may be trapped on the host's atoms beside it. Whether a charge more negative than −1 is stable isn't known, since that turns on an energy that this method can't give.", "Spin–orbit coupling is left out, though it is strong in the 5d shell of Au, so any level or spin that involves that shell is less sure.", "The remaining notes are on the crystal's structure and ground state.", "The gap in r²SCAN is typically 20 to 30% too narrow, by our tests."], "caution": "Some of these results are doubtful; see the notes after them.", "structure": {"cell": {"a": 8.885, "b": 5.501, "c": 4.856}, "sites": [["Si", "8b", 0.1768, 0.1506, 0], ["O", "4a", 0, 0.2108, 0.0513], ["N", "8b", 0.2183, 0.1241, 0.6552]], "relaxed_in": "r²SCAN", "starting_structure": "a measured one from the Crystallography Open Database"}, "values": {"host_band_gap_eV": 6.61, "stable_charges": null, "transition_levels": [{"charges": "+2/+1", "above_valence_band_eV": null, "below_conduction_band_eV": null}, {"charges": "+1/0", "above_valence_band_eV": 3.58, "below_conduction_band_eV": 3.03}, {"charges": "0/-1", "above_valence_band_eV": 3.98, "below_conduction_band_eV": 2.63}], "formation_energy_with_fermi_level_at_valence_band_top_eV": {"+2": null, "+1": 0.85, "0": 4.43, "-1": 8.41}, "formation_energy_with_fermi_level_in_mid_gap_eV": 4.15, "growth_for_these_energies": {"favours_the_defect": "most", "chemical_potentials_from_elements_at_0_K_eV": {"Au": 0.0}, "in_equilibrium_with": ["elemental Au"]}, "unpaired_electrons": {"+2": 1, "+1": 0, "0": 1, "-1": 0}, "capture_of_a_carrier": {"charge_before": 0, "captures": "hole", "zero_phonon_line_eV": 3.58, "relaxation_energy_eV": 0.98, "mean_phonon_energy_meV": 65, "huang_rhys_factor": 15.0, "classical_barrier_to_nonradiative_capture_eV": 1.73, "emission_peak_if_radiative_eV": 2.6, "emission_width_at_300_K_eV": 0.64}}, "ground_state": {"method": "r²SCAN", "program": "our DFT code", "energy_above_hull_meV_per_atom": 0, "magnetic_order": "none"}, "notes_on_the_results": {"notes": ["Aligned by the mean electrostatic potential, HSE06's valence-band top lies 0.71 eV below r²SCAN's, and its conduction-band bottom 0.27 eV above r²SCAN's, whose gap is 5.63 eV with the supercell's settings. Unless it is said below, a deep level stays put while those edges move, so its depth changes by that edge's shift.", "With r²SCAN, VASP also relaxed the states that are stable or nearly so in a larger supercell, of 160 atoms whose images lie 13.2 Å apart, and corrected them likewise. That changed their energies by −0.05 eV at +2, −0.02 eV at +1, −0.01 eV at 0, +0.04 eV at −1, +0.10 eV at −2 and +0.03 eV at −3. The results include those changes, while the structures, the relaxation that follows a capture and any other state's energy are the first cell's. Counting from the valence-band top, the first cell alone gave (+2/+1) at 0.04 eV; (+1/0) at 3.57 eV; (0/−1) at 3.93 eV; (−1/−3) at 6.30 eV. Not all of that is settled.", "At a charge of +2, with one unpaired electron and 39% of the atoms' spin on one Au, it has 2 N at 2.29 Å and 3 O at 2.32 to 2.70 Å. At a charge of +1, it has 3 O at 2.33 to 2.80 Å and 2 N at 2.39 Å. At a charge of 0, with one unpaired electron and 54% of the atoms' spin on one Au, it has 3 O at 2.55 to 2.97 Å, 6 N at 2.62 to 3.01 Å and 4 Si at 2.86 to 3.08 Å. At a charge of −1, it has 2 Si at 2.41 Å, 2 O at 2.43 to 2.66 Å and 4 N at 2.75 to 2.86 Å, and one O atom has moved 0.8 Å away from it. At a charge of −3, it has 6 Si at 2.62 to 3.04 Å, 2 O at 2.69 to 3.00 Å and 6 N at 2.85 to 3.12 Å, and 2 O atoms have moved 0.9 to 1.1 Å away from it.", "Where a closed shell's last filled and first empty orbitals lay close in energy and were at least partly localised, our DFT code relaxed it in r²SCAN both without spin and as a triplet, in the first supercell. For the charge of +3, where they lay 0.17 eV apart, the triplet puts a hole into the valence band, and so isn't counted as a state of the defect; its total energy is 0.01 eV higher than the closed shell's. With the true, wider gap the defect might hold such a triplet, so the spin at +3 is unsure in r²SCAN. The spins' order may differ in the larger supercell, where they weren't compared. No state with opposed spins and no net moment was sought.", "At a charge of 0 the defect can capture a hole from the valence-band top, which frees 3.58 eV. The atoms then move, by 3.3 amu^½ Å in mass-weighted distance, and give 0.98 eV to phonons, so the emission peaks at 2.60 eV. Of that relaxation, 0.29 eV is the correction for the cell's size, mostly for the ions' polarisation beyond it. The motion and its forces are only those within the cell. By the forces that set off that motion, the phonons' mean energy is 65 meV, and so the Huang–Rhys factor is 15. That makes the band 0.59 eV wide at half its height in the cold, and 0.64 eV at 300 K. The two states' parabolas cross 1.7 eV up, which is the classical barrier to capture without light. Any error in HSE06's gap passes into these energies. Stiff modes rule the phonons' mean energy, so the Huang–Rhys factor is a lower bound. This isn't the light of a transition within Au's own d or f shells, which wasn't calculated. The hole is taken from its band's edge, though by this method it first traps itself in this crystal, by 0.26 eV, which would lower the zero-phonon line by as much. In our tests in GaN, this method's emission peaks were 0.15 to 0.9 eV too low.", "This method gives each carrier all of its band edge's move from r²SCAN to HSE06, or none of it, though a carrier may really take a part. Carriers that several atoms near the defect share, or that spread widely only in the larger supercell, are given none, which may leave the calculated state too low at a charge of +3 and +2. So the energy at a charge of +3 or +2 turns on that, and isn't settled. That leaves the list of stable charges and the level (+2/+1) unsettled.", "These numbers aren't settled, and are only for information. The charges that came out stable are +2, +1, 0, −1 and −3. With the Fermi level at the valence-band top, the formation energy came out at 1.67 eV at a charge of +3, 0.78 eV at +2, 14.81 eV at −2 and 21.01 eV at −3. Counted from the valence-band top, the runs put the level (+2/+1) at 0.07 eV and the level (−1/−3) at 6.30 eV.", "The size correction reaches 1.8 eV in the first supercell, so the energy at a charge of +2 is less sure. By this method, the last hole at a charge of +2 is bound hardly more deeply, if at all, than one that traps itself in the perfect crystal, which gains 0.26 eV with its self-interaction avoided. So it may belong or pass to the host, and that charge may not be stable. Each charge's spin was chosen at a k-point that splits degenerate levels, and in PBEsol unless another came close there or a triplet was run as above, so a higher one may be the true one. Only its likeliest places were calculated, so a lower one may have been missed. Only the nearest neighbours are listed, so longer bonds may be left out. HSE06 often makes so wide a gap too narrow, by a few tenths of an eV or, in the widest, by over 2 eV, so levels may lie further from one edge or both than is given, and one just inside the true gap may be missed. The edges' error also passes into the formation energies of charged states, and of those with a shallow or localised carrier.", "The functionals HSE06 and DD-RSH-CAM agree that this defect can turn positive (a donor level) or negative (an acceptor level), but not on its charges: in HSE06 it is stable at a charge of +1, 0 and −1; in DD-RSH-CAM at +2, +1, 0 and −1. A level counts here however deep it is, and needn't dope the crystal. Further charges may be stable in each. The defect has no settled list of charges in r²SCAN. Of the levels that can be compared, (0/−1) differs most: r²SCAN, HSE06 and DD-RSH-CAM put it 60%, 62% and 68% of the way up their gaps, and differ by 8% of the gap. Levels that aren't settled in r²SCAN are left out of this comparison, and the functionals may differ more on those. These results aren't independent: each hybrid starts from r²SCAN's structures and spins and tries no other charge, and r²SCAN takes HSE06's band edges."]}, "run_times": {"this_property": ["Our DFT code, r²SCAN single point (10 atoms, 72 k-points): 4 s on 4 vCPUs (AMD EPYC).", "Our DFT code, HSE06 single point with band energies (10 atoms, 60 k-points, bands at 2 k-points): 28 s on 16 vCPUs (AMD EPYC).", "Our DFT code, r²SCAN single point with band energies (10 atoms, 180 k-points, bands at 4 k-points): 5 s on 4 vCPUs (AMD EPYC).", "Our DFT code, r²SCAN DFPT Γ-point phonons, permittivity and Born charges with their ground state (10 atoms, 72 k-points, further k-points of its own for the field's response): 14 s on 16 vCPUs (AMD EPYC).", "pydefect, finite-size charge corrections, 45 runs: 2 to 3 s each on 4 vCPUs, summing to 94 s.", "Our DFT code, r²SCAN relaxation of a supercell's atoms, to compare its spins, 2 runs (81 atoms, 1 k-point): 53 s (3 steps) and 2.1 min (spin-polarised, 6 steps) on 4 vCPUs (Intel Xeon).", "Its runs, timed or not, include those on the perfect crystal, and any on an element, but not those behind its hull of competing phases."]}}